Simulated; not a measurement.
{"material": "amorphous Hf₈₇Zr₁₃ oxide", "family": "amorphous high-κ oxides", "design": {"base": "Hf", "second": "Zr", "second_percent": 13, "third": null, "third_percent": 0, "fourth": null, "fourth_percent": 0, "nitrogen": 0}, "nominal_atomic_percent": {"Hf": 29.0, "O": 66.67, "Zr": 4.33}, "method": "The learned potential PET-MAD-S 1.6 cooled 6 melts of about 100 atoms (starting temperature 4300 to 4500 K) at 95 to 290 K/ps, with its pressure corrected to DFT's, to 45% of their starting temperature, and then to 300 K in a few ps. r²SCAN+rVV10 then relaxed each glass's atoms and volume at 0 K. Springs kept the hot anions from pairing. So fast a quench leaves more disorder than a real glass has, and the composition may really crystallise or unmix. VASP then calculated the cells in r²SCAN+rVV10 at one k-point, without spin. A cell counts as relaxed if no force is over 0.15 eV/Å. A learned potential proposes how the ions follow a strain or a field, and directions in which it slides are pinned. That can leave one cell's modulus a fifth too high. The moduli are Voigt's averages, an upper bound. Neighbours are counted within 1.32 times the cation's usual distance to its three nearest anions, and their means are over the cations. The mean bond length averages each kind of bond's median. The formation energy is from the elements' crystals and molecules, whose runs had their own cutoff and k-meshes, with no correction. The electrons' responses are plain r²SCAN's. The spectrum is of independent electrons on a finer mesh, with the empty bands raised by HSE06's shift. Tauc's line is fitted where α is 30,000 to 200,000 per cm, and no gap is given where it ends well below the cells' lowest transitions. The index is at 633 nm, from ε∞ in a finite field, with that spectrum's dispersion.", "check_against_measurements": {"summary": "Against measurements on dense films and bulk glasses of oxides and oxynitrides, this method's mean error, and its root-mean-square error in a change, were: density 1% low and 5% (45 cases); Young's modulus 18% low and 21% (29 cases); index 1% high and 3% (34 cases); dielectric constant κ 3% low and 37% (76 cases); Tauc gap 13% low and 23% (31 cases, and 1 with no value). Over amorphous materials of all sorts, they were 1% high and 2% for 50 bond lengths, and 1% high and 13% for 53 coordination numbers. No formation energy or thermal conductivity was compared.", "properties": {"density": {"bar": "met", "least_change_taken_as_resolved": "12%"}, "Young's modulus": {"bar": "missed, with an error in a change of 21% (23% among films), against a bar of 11% and 64% for predicting no change", "least_change_taken_as_resolved": "26%"}, "refractive index": {"bar": "missed, with an error in a change of 4.1% among films, against a bar of 3.5% and 19% for predicting no change", "least_change_taken_as_resolved": "7%"}, "dielectric constant κ": {"bar": "missed, with an error in a change of 37% (45% among films), against a bar of 15% and 90% for predicting no change", "least_change_taken_as_resolved": "57%"}, "Tauc gap": {"bar": "missed, with an error in a change of 23%, against a bar of 9% and 39% for predicting no change", "least_change_taken_as_resolved": "26%"}, "mean bond length": {"bar": "missed, with an error in a change of 2.7% among films, against a bar of 2% and 22% for predicting no change", "least_change_taken_as_resolved": "4%"}, "mean coordination number": {"bar": "missed, with an error in a change of 13% (15% among films), against a bar of 10% and 69% for predicting no change", "least_change_taken_as_resolved": "17%"}}}, "density_g_per_cm3": {"mean": 8.921, "standard_error": 0.15, "cells": 6}, "youngs_modulus_gpa": {"mean": 148.865, "standard_error": 9.179, "cells": 6}, "refractive_index": {"mean": 2.108, "standard_error": 0.021, "cells": 4}, "static_dielectric_constant": {"mean": 19.977, "standard_error": 1.164, "cells": 4}, "tauc_gap_ev": {"mean": 5.291, "standard_error": 0.081, "cells": 4}, "mean_coordination": {"mean": 6.47, "standard_error": 0.072, "cells": 6}, "mean_bond_length_angstrom": {"mean": 2.113, "standard_error": 0.005, "cells": 6}, "formation_energy_ev_per_atom": {"mean": -3.712, "standard_error": 0.009, "cells": 6}, "reuss_lower_bound_on_youngs_modulus_gpa": 133.709, "neighbours": {"Hf": {"O": {"number": 6.466, "median_distance_angstrom": 2.109}}, "O": {"Hf": {"number": 2.812, "median_distance_angstrom": 2.109}, "Zr": {"number": 0.422, "median_distance_angstrom": 2.136}}, "Zr": {"O": {"number": 6.5, "median_distance_angstrom": 2.136}}}, "spectrum": {"note": "Near and below the gap it includes the defect states that so fast a quench leaves.", "photon_energy_ev": [4.3, 4.8, 5.3, 5.8, 6.3, 6.8, 7.3, 7.8, 8.3], "epsilon_2": [0.0, 0.0, 0.038, 0.342, 1.2, 2.589, 4.062, 4.98, 5.419]}, "notes_on_the_results": {"remarks": ["1 of the 6 melts showed Bragg peaks at first, and ended amorphous only when cooled again, faster.", "HSE06's highest filled and lowest empty levels at Γ, which may be a defect's, lie 5.31, 5.21, 5.14, 5.30 eV apart in the cells. It puts the six levels on each side of the gap 1.11 eV further apart, on average, than r²SCAN does.", "Tauc's line is fitted to the cells' mean r²SCAN spectrum of independent electrons, raised by that much, where α is 30,000 to 200,000 cm⁻¹. α first reaches 10,000 cm⁻¹ at 5.45 eV and 100,000 cm⁻¹ at 6.15 eV.", "The cells' own indices are 2.075, 2.071, 2.131, 2.154, and those cells' mean density is 8.969 g/cm³."]}, "run_times": ["melt and quench on the learned potential PET-MAD-S 1.6 (with VASP's single points, to correct its pressure), 6 runs (99 to 102 atoms): 4,209 to 8,141 s each on 4 vCPUs (AMD EPYC, Intel Xeon).", "r²SCAN+rVV10 relaxation in VASP, 6 runs (99 to 102 atoms): 254 to 940 s each on 16 vCPUs (AMD EPYC, Intel Xeon).", "r²SCAN response to a field in VASP, 4 runs (99 to 102 atoms): 921 to 1,186 s each on 16 vCPUs (AMD EPYC, Intel Xeon).", "r²SCAN+rVV10 force constants in VASP, 4 runs (99 to 102 atoms): 488 to 1,059 s each on 16 vCPUs (AMD EPYC, Intel Xeon).", "r²SCAN+rVV10 elastic constants in VASP, 6 runs (99 to 102 atoms): 824 to 1,616 s each on 16 vCPUs (AMD EPYC, Intel Xeon).", "HSE06 levels in VASP, 4 runs (99 to 102 atoms): 226 to 343 s each on 16 vCPUs (AMD EPYC).", "r²SCAN optical spectrum in VASP, 4 runs (99 to 102 atoms): 617 to 1,105 s each on 16 vCPUs (AMD EPYC, Intel Xeon)."]}